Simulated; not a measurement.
{"formula": "Na5USe5", "space_group": "C2/m", "property": "refractive index and optical absorption", "method": {"name": "r²SCAN+rVV10 by independent particles, moved to HSE06's gap, without excitons, local fields, phonons or spin–orbit coupling", "program": "dft", "known_error": "We have no test on magnets, and in our tests on 54 other crystals with direct gaps over 1.2 eV, it missed the refractive index measured below the gap by 3% on average."}, "notes": ["In a magnet one shift for all transitions is crude, and those within an ion's own shell, which colour many such crystals, are missing. With uranium, spin–orbit coupling could lower the edge by anything from almost nothing to about 1.2 eV, and no value from this spectrum is corrected for that. If p, d or f levels of uranium form a band edge, spin–orbit coupling mixes them, which can brighten a weak or forbidden transition, though not one that parity forbids. r²SCAN+rVV10 misplaces the f levels of uranium, so the transitions from or to them are unreliable.", "Spin–orbit coupling, which is left out, splits a partly filled f shell, and may change the gap and this spectrum markedly.", "The onsets share the error of HSE06's gap. We have no test on such magnets, and in our tests on four magnetic dioxides of actinides HSE06 missed the measured gap by 0.3 eV on average.", "The remaining notes are on the crystal's structure and ground state.", "A partly filled 5f shell has several states in r²SCAN, and a calculation can end in one that is up to 0.1 eV per atom above the lowest, with another gap and another ranking of the magnetic orders.", "The ground state's moments on uranium are the spins alone, without the orbital moments that spin–orbit coupling brings. The real moments on uranium, and their order, may be quite different, or they may vanish.", "r²SCAN puts the filled 5f levels of uranium too high and the empty ones too low, so the real gap may be much wider than r²SCAN's.", "With spin–orbit coupling a gap in r²SCAN+rVV10 is usually too narrow, so it needn't be nearer the real one than the gap without.", "r²SCAN+rVV10 can choose the wrong magnetic order, or give one to a crystal that really has none."], "caution": "Some of these results are doubtful; see the notes after them.", "values": {"refractive_index_at_long_wavelengths": 2.29, "electronic_permittivity": 5.23, "refractive_index_at_589_nm": 2.87, "refractive_index_at_589_nm_by_polarisation": {"at 10° from a": 2.7, "at 29° from c": 2.83, "nearly perpendicular to the ac plane": 3.07}, "birefringence_at_long_wavelengths": 0.032, "birefringence_at_589_nm": 0.368, "abbe_number": null, "onset_of_direct_absorption_at_1_per_μm_eV": 2.12, "onset_above_band_gap_eV": 0.09, "onset_of_direct_absorption_at_10_per_μm_eV": 2.22, "direct_absorption_at_589_nm_per_μm": 0.6, "efficiency_of_an_ideal_solar_cell_0.5_μm_thick_by_direct_absorption_percent": 19.7}, "structure": {"cell": {"a": 13.606, "b": 5.685, "c": 8.162, "beta": 108.36}, "sites": [["Na", "2a", 0, 0, 0], ["Na", "4i", 0.3086, 0, 0.1747], ["Na", "4i", 0.3181, 0, 0.6423], ["U", "2c", 0, 0, 0.5], ["Se", "2d", 0, 0.5, 0.5], ["Se", "4i", 0.1442, 0, 0.3312], ["Se", "4i", 0.1542, 0, 0.8146]], "relaxed_in": "r²SCAN+rVV10", "starting_structure": "a calculated one from the Open Quantum Materials Database"}, "ground_state": {"method": "r²SCAN+rVV10", "program": "dft", "energy_above_hull_meV_per_atom": 30, "magnetic_order": "antiferromagnetic"}, "notes_on_the_results": {"notes": ["Every transition is moved up by 0.71 eV, which makes the least direct gap 2.04 eV, as in HSE06. That is also its band gap, to within 0.02 eV.", "The transition across r²SCAN+rVV10's least direct gap is forbidden or nearly so: its Kane energy 2|p|²/m is under 0.01 eV. The first transition at that point whose mean Kane energy is 1 eV or more lies 2.46 eV higher.", "The polarisations' onsets lie close together: their spread, from where one reaches 1 per μm to where all do, is 0.05 eV.", "Up to 9 eV, the mean ε₂, smoothed by 0.1 eV, has peaks of 3.3 at 2.3 eV, 3.6 at 2.8 eV and 5.6 at 5.3 eV.", "Light of 589 nm lies above the direct gap, so the index there is the real part of a complex one, which we haven't tested and which can change fast with the wavelength. The mean index rises by 0.0684 from 656 to 486 nm, for an Abbe number of 27.6, which doesn't count, since the crystal absorbs at or near those wavelengths.", "Sunlight (AM1.5G) offers 13.9 mA/cm² above the band gap of 2.03 eV, of which a film 500 nm thick on a mirror, with no reflection at its front, absorbs 12.4. With only the radiative loss of a perfect absorber with that gap, a film's efficiency would be 19.7%.", "The remaining notes are on the crystal's structure and ground state.", "The ground state's band edges weren't searched for again with spin–orbit coupling, so its gap with that may be too wide."]}, "run_times": {"this_property": ["HSE06 single point with band energies, 2 runs (22 atoms, 18 k-points, bands at 9 k-points, spin-polarised): 15 to 17 min each on 32 vCPUs (Intel Xeon).", "PBEsol+U single point, 2 runs (22 atoms, 8 k-points, spin-polarised): 50 s to 3.2 min each on 4 vCPUs (Intel Xeon).", "PBEsol+U single point (22 atoms, 8 k-points, spin-polarised): 56 s on 16 vCPUs (AMD EPYC).", "PBEsol+U search for the lowest filling of the orbitals (22 atoms, 8 k-points, spin-polarised, light settings): 5.3 min on 4 vCPUs (Intel Xeon).", "r²SCAN+rVV10 single point with independent-particle optics, 2 runs (22 atoms, 90 k-points, spin-polarised): 5.3 min (1 k-point for the optics, 58 empty bands) and 38 min (131 empty bands, k·p interpolation between the k-points) on 16 vCPUs.", "Together these used 29 vCPU-hours."]}}